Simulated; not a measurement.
{"formula": "C11H10N2O3", "space_group": "P2_1/m", "property": "orbital make-up of the electronic states", "method": {"name": "r²SCAN+rVV10, with Löwdin's projections of the states", "program": "our DFT code", "known_error": "In our tests on 61 crystals, our DFT code and VASP agreed within 0.05 eV on a centre and 1 point on a share nine times in ten, but another choice of orbitals often changes a share by 10 to 60% of itself, and typically moves a centre by 0.1 eV, or by 0.3 for an early metal's d and 0.7 for a metal's p."}, "notes": ["Our DFT code projects the states on free atoms' orbitals, made orthogonal by Löwdin's method, and our own script averages over energy, so counts and shares are approximate.", "A shell's centre is the mean energy of the middle 80% of its filled states, over all its element's atoms, and its marks are the means around their 10% and 90% points. Its count includes its share of the bonds, so a formally empty shell has one too.", "What a shell has below the lowest energy that is counted, as in the 2s bands of N, O and F, is left out, so its count can be short.", "Energies are from the valence-band top, and states are counted down to −12 eV. A shell may have gaps between its marks, so its centre is a mean and needn't be a level. Weight in a distant band can pull a mark far out, and the centre too.", "The shares of the highest filled and the lowest empty state are means over any states that are degenerate with them. Those within 0.3 eV can differ, since a flatter band nearby can outweigh that state.", "The rest of the states lies in shells that aren't named, such as most elements' outer s, or in no orbital, as between the atoms."], "caution": "The crystal's structure or ground state is in some doubt; see the notes after the results.", "structure": {"cell": {"a": 3.943, "b": 12.031, "c": 10.197, "beta": 93}, "sites": [["C", "2e", 0.0471, 0.25, 0.3924], ["C", "2e", 0.6762, 0.25, 0.7345], ["C", "2e", 0.73, 0.25, 0.2252], ["C", "4f", 0.0355, 0.6453, 0.0893], ["C", "4f", 0.1008, 0.6615, 0.6862], ["C", "4f", 0.362, 0.1515, 0.5612], ["C", "4f", 0.4339, 0.6492, 0.3274], ["H", "4f", 0.077, 0.0884, 0.8418], ["H", "4f", 0.1471, 0.163, 0.9915], ["H", "4f", 0.2575, 0.6055, 0.0495], ["H", "4f", 0.2649, 0.0773, 0.5125], ["H", "4f", 0.3628, 0.5688, 0.2879], ["O", "2e", 0.5399, 0.25, 0.128], ["O", "4f", 0.0983, 0.5595, 0.6834], ["N", "2e", 0.2584, 0.25, 0.5047], ["N", "2e", 0.8694, 0.25, 0.8461]], "relaxed_in": "r²SCAN+rVV10", "starting_structure": "a measured one from the Crystallography Open Database"}, "values": {"filled_shells": {"C 2p": {"electrons_per_atom": 2.5, "centre_eV": -5.87, "lower_mark_eV": -9.3, "upper_mark_eV": -2.2}, "H 1s": {"electrons_per_atom": 0.6, "centre_eV": -6.13, "lower_mark_eV": -9.5, "upper_mark_eV": -3.9}, "O 2p": {"electrons_per_atom": 4.6, "centre_eV": -4.01, "lower_mark_eV": -7.3, "upper_mark_eV": -0.5}, "N 2p": {"electrons_per_atom": 2.7, "centre_eV": -6.07, "lower_mark_eV": -9.3, "upper_mark_eV": -1.0}}, "shares_within_0.3_eV_of_the_valence_band_top_percent": {"O 2p": 69, "C 2p": 25, "H 1s": 1, "the rest": 5}, "shares_within_0.3_eV_of_the_conduction_band_bottom_percent": {"C 2p": 65, "O 2p": 17, "N 2p": 12, "H 1s": 3, "the rest": 3}, "shares_of_the_highest_filled_state_percent": {"O 2p": 70, "C 2p": 25, "the rest": 5}, "shares_of_the_lowest_empty_state_percent": {"C 2p": 65, "O 2p": 18, "N 2p": 11, "H 1s": 3, "the rest": 3}}, "ground_state": {"method": "r²SCAN+rVV10", "program": "our DFT code", "energy_above_hull_meV_per_atom": 284, "magnetic_order": "none"}, "notes_on_the_results": {"notes": ["The remaining notes are on the crystal's structure and ground state.", "Its volume ends 7% smaller than in the measured structure from which it began. The calculation leaves out thermal and zero-point expansion.", "In our tests on crystals of molecules, so narrow a gap in r²SCAN+rVV10 was typically 25 to 40% narrower than HSE06's, which may itself be too narrow."]}, "run_times": {"this_property": ["Our DFT code, r²SCAN+rVV10 single point with density of states (52 atoms, 63 k-points, 420-point k-mesh for the density of states): 66 s on 16 vCPUs (AMD EPYC)."]}}